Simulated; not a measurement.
{"formula": "C11H16N2O2S", "space_group": "P-1", "property": "effective masses", "method": {"name": "r²SCAN+rVV10 without spin–orbit coupling or phonons, as the bare bands' conductivity masses, averaged over each edge's carriers at 300 K", "program": "The DFT code and BoltzTraP2 26.3.1"}, "notes": ["A carrier's mass is the harmonic mean over directions.", "The distance to the next band is the least at one k-point, among the states within 0.1 eV of the edge.", "A density-of-states mass gives the effective density of states at 300 K, and can lie under the conductivity mass where a band isn't parabolic.", "Values are capped at 50 mₑ. A heavier mass is only rough, and the interpolation's noise can make it far too light.", "Coordinates of k are in the reciprocal axes of the conventional cell.", "The remaining notes are on the crystal's structure and ground state.", "In a crystal of molecules, the gap in r²SCAN+rVV10 was typically 35 to 45% narrower than by G₀W₀ in our tests."], "values": {"electron_mass_mₑ": 4.6, "electron_masses_by_direction_mₑ": {"at 9° from b": 1.9, "at 6° from c": 8.7, "at 3° from the normal to the bc plane": "over 50"}, "electron_density_of_states_mass_mₑ": 5.9, "effective_density_of_conduction_states_at_300_K_per_cm3": 3.6e+20, "conduction_bottom_at": "zone-boundary point k = (0, 0.5, 0)", "distance_to_the_next_conduction_band_eV": 0.02, "hole_mass_mₑ": 9.4, "hole_masses_by_direction_mₑ": {"at 20° from the normal to the ac plane": 6.1, "at 10° from [10−1]": 8.0, "at 8° from [1−11]": 35}, "hole_density_of_states_mass_mₑ": 7.5, "effective_density_of_valence_states_at_300_K_per_cm3": 5.1e+20, "valence_top_at": "zone-boundary point k = (0.5, 0, 0)", "distance_to_the_next_valence_band_eV": 0.13}, "structure": {"cell": {"a": 7.747, "b": 8.722, "c": 9.046, "alpha": 104.7, "beta": 95.45, "gamma": 111.09}, "sites": [["C", "2i", 0.0069, 0.2134, 0.1437], ["C", "2i", 0.0365, 0.9519, 0.6787], ["C", "2i", 0.0536, 0.1003, 0.2062], ["C", "2i", 0.1263, 0.7251, 0.8052], ["C", "2i", 0.1274, 0.4344, 0.7832], ["C", "2i", 0.1686, 0.8902, 0.6248], ["C", "2i", 0.2152, 0.7735, 0.6851], ["C", "2i", 0.2627, 0.4179, 0.6754], ["C", "2i", 0.2702, 0.5184, 0.5598], ["C", "2i", 0.4458, 0.2093, 1.0018], ["C", "2i", 0.4695, 0.8004, 0.5439], ["H", "2i", -0.0172, 0.386, 0.7165], ["H", "2i", 0.0025, 0.0415, 0.63], ["H", "2i", 0.0723, 0.256, 0.0529], ["H", "2i", 0.1245, 0.3588, 0.8627], ["H", "2i", 0.1558, 0.051, 0.1649], ["H", "2i", 0.129, 0.4713, 0.4864], ["H", "2i", 0.2352, 0.9311, 0.5335], ["H", "2i", 0.2136, 0.2812, 0.6084], ["H", "2i", 0.3609, 0.4926, 0.4803], ["H", "2i", 0.3454, 0.1386, 0.8905], ["H", "2i", 0.4043, 0.4556, 0.7429], ["H", "2i", 0.3995, 0.7772, 0.4238], ["H", "2i", 0.4121, 0.3139, 0.0683], ["H", "2i", 0.4139, 0.2413, 0.4624], ["H", "2i", 0.4487, 0.1218, 0.0684], ["H", "2i", 0.4714, 0.0618, 0.3929], ["O", "2i", 0.2938, 0.8428, 0.1366], ["O", "2i", 0.3239, 0.5625, 0.1043], ["N", "2i", 0.1707, 0.6127, 0.8784], ["N", "2i", 0.3455, 0.7074, 0.6312], ["S", "2i", 0.3292, 0.7009, 0.0427]], "relaxed_in": "r²SCAN+rVV10", "starting_structure": "a measured one from the Crystallography Open Database"}, "ground_state": {"method": "r²SCAN+rVV10", "program": "dft", "energy_above_hull_meV_per_atom": 195, "magnetic_order": "none"}, "notes_on_the_results": {"notes": ["Electrons, whose edge lies at the zone-boundary point k = (0, 0.5, 0): 1.88 mₑ at 9° from b, 8.66 at 6° from c and 81 at 3° from the normal to the bc plane, with a harmonic mean of 4.55. Their density-of-states mass, with all bands and valleys, is 5.89 mₑ. At the edge's own wavevector, the next band lies 0.21 eV higher. Among the states within 0.1 eV of the edge, that vertical distance falls to about 0.02 eV.", "The remaining notes are on the crystal's structure and ground state.", "Its volume ends 5% smaller than in the measured structure from which it began. The calculation leaves out thermal and zero-point expansion."], "on_the_method": {"known_error": "We have no test on crystals of molecules or on bands as narrow as its electrons' and holes', whose masses depend strongly on the functional, and whose real carriers often hop as small polarons."}}, "run_times": {"this_property": ["r²SCAN+rVV10 single point with band energies, 4 runs (64 atoms, 3×3×3 k-mesh): from 22 s (bands at 61 k-points) to 58 s (bands at 292 k-points) on 16 vCPUs, summing to 2.8 min.", "BoltzTraP2, band interpolation and Boltzmann transport (64 atoms, 5 bands, 313 irreducible k-points): 2 s on 4 vCPUs (AMD EPYC).", "Together these used 45 vCPU-minutes."]}}